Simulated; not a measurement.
{"formula": "Li5ReO6", "space_group": "C2/m", "property": "orbital make-up of the electronic states", "method": {"name": "r²SCAN, with Löwdin's projections of the states", "program": "our DFT code", "known_error": "In our tests on 61 crystals, our DFT code and VASP agreed within 0.05 eV on a centre and 1 point on a share nine times in ten, but another choice of orbitals often changes a share by 10 to 60% of itself, and typically moves a centre by 0.1 eV, or by 0.3 for an early metal's d and 0.7 for a metal's p."}, "notes": ["Our DFT code projects the states on free atoms' orbitals, made orthogonal by Löwdin's method, and our own script averages over energy, so counts and shares are approximate.", "A shell's centre is the mean energy of the middle 80% of its filled states, over all its element's atoms, and its marks are the means around their 10% and 90% points. Its count includes its share of the bonds, so a formally empty shell has one too.", "What a shell has below the lowest energy that is counted, as in the 2s bands of N, O and F, is left out, so its count can be short.", "Energies are from the valence-band top, and states are counted down to −12 eV. A shell may have gaps between its marks, so its centre is a mean and needn't be a level. Weight in a distant band can pull a mark far out, and the centre too.", "The shares of the highest filled and the lowest empty state are means over any states that are degenerate with them. Those within 0.3 eV can differ, since a flatter band nearby can outweigh that state.", "The rest of the states lies in shells that aren't named, such as most elements' outer s, or in no orbital, as between the atoms. Most metals' empty p shells aren't projected on, so their neighbours' counts and shares take in part of that weight.", "These states are calculated without spin–orbit coupling, which would split Re 5d.", "The remaining notes are on the crystal's structure and ground state.", "The gap in r²SCAN is typically 20 to 30% too narrow, by our tests."], "structure": {"cell": {"a": 5.029, "b": 8.676, "c": 4.997, "beta": 110.03}, "sites": [["Li", "2a", 0, 0, 0], ["Li", "4g", 0, 0.3233, 0], ["Li", "4h", 0, 0.1663, 0.5], ["Re", "2d", 0, 0.5, 0.5], ["O", "4i", 0.2717, 0, 0.7266], ["O", "8j", 0.2304, 0.3468, 0.734]], "relaxed_in": "r²SCAN", "starting_structure": "a measured one from the Crystallography Open Database"}, "values": {"filled_shells": {"Re 5d": {"electrons_per_atom": 3.8, "centre_eV": -4.87, "lower_mark_eV": -5.3, "upper_mark_eV": -3.9}, "O 2p": {"electrons_per_atom": 5.0, "centre_eV": -2.0, "lower_mark_eV": -4.9, "upper_mark_eV": -0.3}}, "shares_within_0.3_eV_of_the_valence_band_top_percent": {"O 2p": 98, "the rest": 1}, "shares_within_0.3_eV_of_the_conduction_band_bottom_percent": {"Re 5d": 56, "O 2p": 38, "the rest": 6}, "shares_of_the_highest_filled_state_percent": {"O 2p": 99, "the rest": 1}, "shares_of_the_lowest_empty_state_percent": {"Re 5d": 58, "O 2p": 34, "the rest": 8}}, "ground_state": {"method": "r²SCAN", "program": "our DFT code", "energy_above_hull_meV_per_atom": 0, "magnetic_order": "none"}, "run_times": {"this_property": ["Our DFT code, r²SCAN single point with density of states (12 atoms, 6×6×6 k-mesh, 2,352-point k-mesh for the density of states): 14 s on 16 vCPUs (AMD EPYC)."]}}